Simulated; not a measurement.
{"formula": "C16H8F6O2", "space_group": "P2_1/c", "property": "band gap", "method": {"name": "HSE06, without phonons or spin–orbit coupling, but for the values that name the coupling", "program": "dft", "known_error": ""}, "notes": ["Coordinates of k are in the reciprocal axes of the conventional cell."], "structure": {"cell": {"a": 13.538, "b": 4.847, "c": 10.651, "beta": 112.31}, "sites": [["C", "4e", 0.0368, 0.0803, 0.0238], ["C", "4e", 0.114, 0.0408, 0.6801], ["C", "4e", 0.1199, 0.2284, 0.5823], ["C", "4e", 0.1949, 0.6505, 0.2395], ["C", "4e", 0.2082, 0.215, 0.5444], ["C", "4e", 0.2813, 0.662, 0.2004], ["C", "4e", 0.2872, 0.0199, 0.6019], ["C", "4e", 0.3814, 0.0071, 0.561], ["H", "4e", 0.0175, 0.6145, 0.2568], ["H", "4e", 0.1887, 0.7068, 0.8148], ["H", "4e", 0.2136, 0.1423, 0.9692], ["H", "4e", 0.3438, 0.6877, 0.746], ["O", "4e", 0.0268, 0.0564, 0.7129], ["F", "4e", 0.3621, 0.1343, 0.4413], ["F", "4e", 0.4091, 0.7449, 0.5478], ["F", "4e", 0.4684, 0.1293, 0.6529]], "relaxed_in": "r²SCAN+rVV10", "starting_structure": "a measured one from the Crystallography Open Database"}, "values": {"band_gap_eV": 3.1, "gap_type": "indirect", "valence_top_at": "zone-boundary point k = (0, 0.5, 0.5)", "conduction_bottom_at": "zone-boundary point k = (0.5, 0, 0)", "least_direct_gap_eV": 3.59, "least_direct_gap_at": "zone-boundary point k = (0.5, 0.5, −0.5)", "band_gap_with_spin_orbit_eV": 3.1}, "ground_state": {"method": "r²SCAN+rVV10", "program": "dft", "energy_above_hull_meV_per_atom": 293, "band_gap_eV": 2.44, "magnetic_order": "none"}, "notes_on_the_results": {"notes": ["Spin–orbit coupling doesn't change the gap in r²SCAN on this structure, and so is taken not to change HSE06's.", "The remaining notes are on the crystal's structure and ground state.", "Its volume ends 5% smaller than in the measured structure from which it began. The calculation leaves out thermal and zero-point expansion."]}, "run_times": {"this_property": ["HSE06 single point with band energies (64 atoms, 18 k-points, bands at 7 k-points): 57 s on 32 vCPUs (Intel Xeon).", "r²SCAN single point, 2 runs (64 atoms): 8 s (18 k-points) and 32 s (60 k-points) on 16 vCPUs.", "r²SCAN single point with band energies, 4 runs (64 atoms, 18 k-points): from 15 s (bands at 6 k-points) to 46 s (bands at 62 k-points) on 16 vCPUs (Intel Xeon), summing to 1.9 min.", "r²SCAN+SOC single point with band energies (64 atoms, 18 k-points, with a search for the band edges over many further k-points): 44 s on 16 vCPUs (Intel Xeon).", "Together these used 83 vCPU-minutes.", "Of these, the runs added for a study of the band edges with spin–orbit coupling (methods run: r²SCAN, r²SCAN+SOC) used 53 vCPU-minutes.", "A calculation may also rest on runs that weren't added for it."]}}